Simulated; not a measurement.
{"formula": "LiYCdCl6", "space_group": "P-31c", "property": "orbital make-up of the electronic states", "method": {"name": "r²SCAN+rVV10, with Löwdin's projections of the states", "program": "our DFT code", "known_error": "In our tests on 61 crystals, our DFT code and VASP agreed within 0.05 eV on a centre and 1 point on a share nine times in ten, but another choice of orbitals often changes a share by 10 to 60% of itself, and typically moves a centre by 0.1 eV, or by 0.3 for an early metal's d and 0.7 for a metal's p."}, "notes": ["Our DFT code projects the states on free atoms' orbitals, made orthogonal by Löwdin's method, and our own script averages over energy, so counts and shares are approximate.", "A shell's centre is the mean energy of the middle 80% of its filled states, over all its element's atoms, and its marks are the means around their 10% and 90% points. Its count includes its share of the bonds, so a formally empty shell has one too.", "In our tests against measurement (in arXiv:1505.05245 and arXiv:2007.11150), r²SCAN put the d states of Zn and Cd 1.6 to 3.2 eV too high.", "Energies are from the valence-band top, and states are counted down to −17 eV. A shell may have gaps between its marks, so its centre is a mean and needn't be a level. Weight in a distant band can pull a mark far out, and the centre too.", "The shares of the highest filled and the lowest empty state are means over any states that are degenerate with them. Those within 0.3 eV can differ, since a flatter band nearby can outweigh that state.", "The d shell of Y is wide enough to take in part of the neighbours' states, so its weight in the filled states can be too high.", "The remaining notes are on the crystal's structure and ground state.", "The gap of a halide in r²SCAN+rVV10 is typically 25 to 35% too narrow, by our tests."], "caution": "Some of these results are doubtful; see the notes after them.", "values": {"filled_shells": {"Y 4d": {"electrons_per_atom": 1.6, "centre_eV": null, "lower_mark_eV": null, "upper_mark_eV": -0.9}, "Cd 4d": {"electrons_per_atom": 10.0, "centre_eV": -6.45, "lower_mark_eV": -6.6, "upper_mark_eV": -6.0}, "Cl 3p": {"electrons_per_atom": 5.6, "centre_eV": -1.33, "lower_mark_eV": -2.7, "upper_mark_eV": -0.3}}, "shares_within_0.3_eV_of_the_valence_band_top_percent": {"Cl 3p": 97, "Cd 4d": 1, "Y 4d": 1, "the rest": 1}, "shares_within_0.3_eV_of_the_conduction_band_bottom_percent": {"Y 4d": 39, "Cl 3p": 10, "the rest": 51}, "shares_of_the_highest_filled_state_percent": {"Cl 3p": 99, "the rest": 1}, "shares_of_the_lowest_empty_state_percent": {"Cl 3p": 11, "Y 4d": 9, "the rest": 81}}, "structure": {"cell": {"a": 6.561, "c": 11.666}, "sites": [["Li", "2b", 0, 0, 0], ["Y", "2c", "1/3", "2/3", 0.25], ["Cd", "2d", "2/3", "1/3", 0.25], ["Cl", "12i", -0.001, 0.3343, 0.1233]], "relaxed_in": "r²SCAN+rVV10", "starting_structure": "a calculated one from the Alexandria database"}, "ground_state": {"method": "r²SCAN+rVV10", "program": "our DFT code", "energy_above_hull_meV_per_atom": 28, "magnetic_order": "none"}, "notes_on_the_results": {"notes": ["Part of Y 4d lies far down, among the s bands, which pull its lower mark down to −13.6 eV, and can pull its centre too, which comes out at −3.61 eV, so neither is given as a value.", "The rest of the states lies in shells that aren't named, such as most elements' outer s, or in no orbital, as between the atoms. At the conduction-band bottom it is so large that the named shells are a poor description. Most metals' empty p shells aren't projected on, so their neighbours' counts and shares take in part of that weight."]}, "run_times": {"this_property": ["Our DFT code, r²SCAN+rVV10 single point with density of states (18 atoms, 75 k-points, 500-point k-mesh for the density of states): 31 s on 16 vCPUs (Intel Xeon)."]}}